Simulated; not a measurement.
{"step": "Pt(CH3)2(cod)* + H* → Pt(CH3)(cod)* + CH4*", "abbreviations": {"cod": "1,5-cyclooctadiene, C8H12"}, "face": "PtSi(011)", "about": "Part of a network of reactions for the thermal atomic layer deposition of PtSi on itself. The slab was cut from the crystal at rev-vdW-DF2's lattice (a = 5.657, b = 3.626, c = 5.967 Å), and is 8.2 Å thick, with its lowest 50% of atoms held and Si outermost. In rev-vdW-DF2 it had the lowest surface energy of 37 endings of 9 low-index faces that aren't polar, each in its smallest cell, at chemical potentials midway between those of the film's equilibria with its two neighbouring solids. In rev-vdW-DF2's tests of this slab with Cl, CO and an adatom, a finer k-mesh than the energies' moved an energy of adsorption by up to 0.02 eV (1.4%), and more held layers by 0.11 eV (9.7%), where the percentages are of those energies' mean size.", "method": "Plane-wave PAW DFT in our DFT code. rev-vdW-DF2 made the structures and vibrations, from starts that learned potentials proposed, and r²SCAN+rVV10, optB88-vdW and RPBE are single points on those structures. optB88-vdW is close kin to rev-vdW-DF2, so their agreement shows little, and RPBE has no dispersion, so it binds large fragments too weakly. A star marks what is adsorbed. Each fragment is alone in its cell on a clean face, where a film that grows is crowded and rough. Energies are electronic, with no zero-point energy unless they say so. The slab is Pt48Si48, with its lowest 48 atoms held, in a cell of 1.58 nm² by 27.5 Å, with a dipole correction. Its k-mesh is 2×2 shifted for structures and 2×2 shifted for energies, which are extrapolated from a Gaussian smearing of 0.2 eV. Each energy had a search for lower electronic states. rev-vdW-DF2's also tested for a magnet, and the other methods have spin only where it found one. Wavenumbers are with the slab held still, so by the reduced mass the stretch of a bond to one of its atoms is too low, by up to about half where that atom is much the lighter. Reactants and products are each at their lowest found, and apart, from runs that aren't among those timed here. For a metal complex that any cycle doses, a whole silane, H2, O2, O3 and N2O, that is only among the forms in which it lands from the gas. Atoms count as bonded within 1.22 times the sum of their covalent radii plus 0.1 Å, and hollows of different stacking aren't told apart.", "search": "The learned potential PET-MAD began 18 scans and 40 guesses with the bonds half made, and refined the lowest, which it also tried at 24 other places. Another learned potential climbed from 32 copies of the lowest tops. DFT tried 3 of the lowest paths, and a lower one may exist. Moves between sites and conformers are taken to be faster than the step. One calculator jumped between all these structures, which is the likely cause of any warning on its trajectory's energy.", "known_errors": ["Against 15 barriers of small molecules on Ru, Rh, Ir and NiAl, derived from measurements (three are those of functionals that match molecular beams, one of them RPBE), the mean absolute error was 0.41 eV (46% of the mean size) in rev-vdW-DF2, 0.50 (55%) in r²SCAN+rVV10, 0.35 (39%) in optB88-vdW and 0.16 (18%) in RPBE. On average rev-vdW-DF2 put the 7 from the gas 0.56 eV (77%) too low, the 5 splittings on the surface 0.29 eV (31%) too low and the 3 recombinations 0.28 eV (22%) too high. In rev-vdW-DF2, 29 differences between them of over 0.2 eV (0.87 on average) were 58% off, and 86% had the right sign. So rev-vdW-DF2 missed our pass mark (0.2 eV and 25%, with differences under 50% off and 85% right in sign). RPBE met it. Trends between faces are barely tested. No measured case had a halogen, a precursor or a large ligand, or was on Mo or a silicide.", "In all 26 whole reactions that were checked against tabulated enthalpies (of metal halides, carbonyls and RuO₄), all four methods put the way from the gaseous precursor to the film too far uphill, by a mean 1.6 to 1.9 eV a molecule (47% to 57% of the mean size). Their spread doesn't show this error, and how it's shared among the steps is unknown.", "A random 162 steps were searched again on PET-MAD alone, about three times as hard and from another seed. In rev-vdW-DF2 its top was over 0.1 eV lower (about 14% of a typical barrier) in 24, and that much higher in 11. Only 10 of the lower ones were converged saddles that lead to the products, and those were at most 0.5 eV lower.", "As a test of the program alone, VASP made r²SCAN+rVV10 single points on the same structures for 1099 steps of smaller fragments without spin. Its barriers differed from our DFT code's by a mean 0.004 eV (0.6% of their mean size), and by at most 0.03."], "outcome": "The top is a saddle that was converged on DFT's forces, with a negative curvature along its mode. DFT relaxations from its two sides gave the structures before and after it. Those could stop at 0.05 eV/Å, so either may be a shelf and no true minimum.", "top_above_the_reactants_eV": {"rev-vdW-DF2": 0.81, "r²SCAN+rVV10": 0.99, "optB88-vdW": 0.9, "RPBE": 0.97, "range": "0.18 eV, 20% of their mean size (0.18 eV without RPBE)"}, "reaction_energy_eV": {"rev-vdW-DF2": -0.35, "r²SCAN+rVV10": -0.23, "optB88-vdW": -0.34, "RPBE": -0.67, "range": "0.44 eV, 111% of their mean size (0.12 eV without RPBE)", "signs": "agree"}, "rates": {"about": "By transition-state theory, at kT/h over the highest in free energy of the top and the two sides, with no tunnelling, diffusion or count of equivalent paths. Where two fragments meet, a constant is per site, and is to be multiplied by both coverages. The adsorbate's atoms vibrate harmonically on a rigid slab, with imaginary modes and those under 50 cm⁻¹ raised to that, which understates the entropy of what is loosely bound.", "°C": [200, 300, 400], "forward": {"rev-vdW-DF2_zero_point_change_to_the_top_eV": 0.0, "rev-vdW-DF2_prefactor_over_the_top_at_300_°C_per_s": "3.3e+12", "log10_rate_constant_per_s": {"rev-vdW-DF2": [3.9, 5.4, 6.5], "r²SCAN+rVV10": [2.0, 3.8, 5.1], "optB88-vdW": [3.0, 4.6, 5.8], "RPBE": [2.2, 4.0, 5.3], "range": [1.9, 1.6, 1.4], "range_without_RPBE": [1.9, 1.6, 1.4]}}, "backward": {"rev-vdW-DF2_zero_point_change_to_the_top_eV": -0.06, "rev-vdW-DF2_prefactor_over_the_top_at_300_°C_per_s": "6.3e+09", "log10_rate_constant_per_s": {"rev-vdW-DF2": [-1.9, 0.1, 1.4], "r²SCAN+rVV10": [-2.5, -0.5, 1.0], "optB88-vdW": [-2.7, -0.6, 0.9], "RPBE": [-6.9, -4.1, -2.1], "range": [5.0, 4.2, 3.5], "range_without_RPBE": [0.8, 0.7, 0.5]}}}, "in_rev-vdW-DF2": {"apart": {"Pt(CH3)2(cod)*": "Pt to 1 Si; C to 1 Si", "H*": "H to 1 Si", "Pt(CH3)(cod)*": "Pt to 1 Pt and 1 Si; C to 1 Si", "CH4*": "no bond to the slab"}, "along_the_path": {"before": {"eV_against_the_top_on_the_structures_mesh": -0.47, "parting_Pt1–C6_Å": 2.16, "forming_C6–H30_Å": 2.79, "bonded": "Pt to 1 Pt and 1 Si; C to 1 Si; H to 1 Pt"}, "top": {"eV_against_the_top_on_the_structures_mesh": 0.0, "parting_Pt1–C6_Å": 2.24, "forming_C6–H30_Å": 1.78, "bonded": "Pt to 1 Pt and 1 Si; C to 1 Si"}, "after": {"eV_against_the_top_on_the_structures_mesh": -1.18, "parting_Pt1–C6_Å": 4.36, "forming_C6–H30_Å": 1.1, "bonded": "Pt to 1 Pt and 1 Si; C to 1 Si"}}, "at_the_top": {"bonds_to_the_slab_Å": {"Pt1–Si(s)": [2.33], "Pt1–Pt(s)": [3.02], "C10–Si(s)": [1.91]}, "own_bonds_Å": {"Pt1–C2": 2.17, "Pt1–C6": 2.24, "Pt1–C12": 2.16, "C10–C12": 1.54, "C12–C14": 1.54, "C14–C17": 1.55, "Pt1–C20": 2.28, "C17–C20": 1.52, "Pt1–C22": 2.31, "C20–C22": 1.4, "C22–C24": 1.51, "C10–C27": 1.53, "C24–C27": 1.53, "Pt1–H30": 1.65}, "bader_charge_e": -0.92, "bader_charges_e": {"Pt1": -0.05, "C2": -0.12, "C6": -0.15, "C10": -0.63, "C12": -0.1, "C14": 0.05, "C17": 0.05, "C20": -0.07, "C22": -0.07, "C24": 0.04, "C27": 0.04}, "work_function_eV": {"clean": 5.07, "with_it": 4.36}, "d_band_centre_of_the_bonded_atoms_when_clean_eV": -3.52, "largest_move_of_a_slab_atom_Å": 0.1, "wavenumbers_cm-1": "785i 42 55 64 106 116 122 145 159 184 196 209 221 235 249 257 278 324 341 365 422 440 460 477 552 582 635 661 695 755 783 797 806 811 824 843 856 865 873 942 962 984 994 1015 1061 1081 1099 1107 1151 1165 1173 1181 1204 1217 1230 1253 1273 1303 1313 1330 1346 1371 1397 1404 1408 1412 1422 1431 1440 1460 1493 1786 2848 2884 2899 2905 2919 2928 2928 2938 2948 2964 2973 2996 3020 3023 3036 3046 3049 3049", "structure_Å": "Pt1 0.00 0.00 1.95; C2 0.25 1.95 2.89; H3 1.16 2.42 2.50; H4 0.36 1.75 3.96; H5 -0.61 2.60 2.70; C6 2.23 -0.08 2.19; H7 2.32 0.32 3.21; H8 2.70 -1.08 2.15; H9 2.73 0.59 1.48; C10 -2.93 -0.99 1.81; H11 -4.01 -0.71 1.85; C12 -2.11 0.21 2.32; H13 -2.47 1.11 1.78; C14 -2.31 0.45 3.83; H15 -2.08 1.50 4.04; H16 -3.37 0.30 4.09; C17 -1.40 -0.44 4.72; H18 -1.97 -1.28 5.15; H19 -1.06 0.16 5.58; C20 -0.19 -0.98 4.00; H21 0.78 -0.76 4.46; C22 -0.21 -2.02 3.06; H23 0.75 -2.49 2.84; C24 -1.38 -2.89 2.68; H25 -1.40 -3.74 3.39; H26 -1.15 -3.34 1.70; C27 -2.78 -2.27 2.64; H28 -3.47 -3.04 2.23; H29 -3.15 -2.08 3.66; H30 1.10 -0.86 1.06; Pt(s) -0.28 -1.05 -0.87; Si(s) -0.11 1.28 0.00; Si(s) -2.56 -1.27 -0.04"}}, "run_times": ["a search for a fragment's poses with the learned potential PET-MAD (125 atoms): 1,815 s on 16 vCPUs (Intel Xeon).", "a search for a step's saddles with the learned potential PET-MAD (126 atoms): 2,594 s on 16 vCPUs (Intel Xeon).", "rev-vdW-DF2 search for a saddle and its ends in our DFT code, with the learned potential PET-MAD choosing the steps (126 atoms): 3,015 s on 16 vCPUs (Intel Xeon).", "rev-vdW-DF2 relaxation of a slab in our DFT code (96 atoms): 43 s on 16 vCPUs (AMD EPYC).", "rev-vdW-DF2 single point on a slab in our DFT code, with a search for lower electronic states, 3 runs (96 to 126 atoms): 36 to 1,163 s each on 16 vCPUs (AMD EPYC, Intel Xeon).", "r²SCAN+rVV10 single point on a slab in our DFT code, with a search for lower electronic states, 2 runs (96 to 126 atoms): 139 to 327 s each on 16 vCPUs (AMD EPYC, Intel Xeon).", "optB88-vdW single point on a slab in our DFT code, with a search for lower electronic states, 2 runs (96 to 126 atoms): 39 to 49 s each on 16 vCPUs (AMD EPYC).", "RPBE single point on a slab in our DFT code, with a search for lower electronic states, 2 runs (96 to 126 atoms): 25 to 57 s each on 16 vCPUs (AMD EPYC, Intel Xeon).", "searches for saddles and their ends with a learned potential, and not DFT (126 atoms): 8 s on one shared H100.", "rev-vdW-DF2 force constants of an adsorbate by finite differences in our DFT code, 5 runs (126 atoms): 1,012 to 2,808 s each on 16 vCPUs (AMD EPYC, Intel Xeon)."]}